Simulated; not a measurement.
{"material": "amorphous Ni₈₂Co₁₂P₆", "nominal_atomic_percent": {"Co": 12.0, "Ni": 82.0, "P": 6.0}, "how_its_cells_were_made": "The learned potential PET-OMat-S 1.0 cooled 6 melts of about 100 atoms (starting temperature 1700 to 1900 K) at 21 to 180 K/ps, with its pressure corrected to DFT's, to 45% of their starting temperature, and then to 300 K in a few ps. VASP, in r²SCAN at one k-point, with collinear spin from a ferromagnetic start, then relaxed each glass's atoms and volume at 0 K. So fast a quench leaves more disorder than a real glass has, and the composition may really crystallise or unmix.", "cell": "Number 2 of 3. One cell's values scatter about the glass's.", "atoms_in_the_cell": {"Co": 12, "Ni": 82, "P": 6}, "structure": {"method": "A learned potential's quench, relaxed in r²SCAN by VASP.", "cubic_cell_side_angstrom": 10.275, "positions_angstrom": {"Co": [[10.07, 6.77, 8.78], [9.5, 8.23, 6.25], [6.13, 3.46, 3.32], [6.19, 7.59, 3.21], [0.43, 1.91, 8.88], [8.38, 5.14, 8.16], [4.17, 1.12, 9.51], [7.7, 6.59, 9.95], [7.14, 8.03, 5.34], [7.83, 1.7, 6.57], [0.46, 6.62, 4.8], [8.59, 0.88, 8.77]], "Ni": [[3.67, 7.53, 6.74], [7.38, 9.66, 3.19], [4.6, 4.34, 5.16], [4.83, 5.4, 2.76], [3.76, 9.54, 8.13], [9.45, 6.81, 1.19], [8.89, 10.06, 4.91], [9.28, 1.13, 2.56], [4.06, 8.79, 0.2], [1.32, 2.88, 3.26], [2.44, 5.4, 3.51], [5.5, 6.94, 0.85], [7.6, 7.4, 7.78], [4.74, 8.89, 4.88], [0.23, 4.3, 5.0], [1.98, 5.6, 8.25], [2.88, 10.23, 3.94], [9.72, 2.08, 4.88], [3.04, 6.86, 1.55], [10.2, 0.14, 0.07], [6.96, 3.7, 0.63], [4.86, 2.58, 1.28], [1.28, 0.99, 1.74], [7.92, 3.73, 5.16], [0.26, 4.93, 2.49], [8.56, 3.43, 2.6], [2.49, 7.75, 9.0], [6.33, 3.92, 6.95], [5.18, 3.2, 9.08], [6.95, 1.66, 1.95], [0.79, 8.16, 0.26], [4.14, 5.0, 7.57], [6.42, 9.24, 9.37], [2.48, 5.62, 5.87], [0.24, 4.2, 8.98], [9.06, 4.68, 0.39], [0.96, 7.17, 2.61], [7.37, 5.68, 2.07], [7.52, 1.66, 4.13], [4.97, 7.38, 8.73], [9.75, 9.1, 2.11], [0.79, 3.23, 0.81], [8.82, 8.69, 9.44], [5.91, 6.29, 6.62], [1.95, 1.63, 5.45], [4.08, 0.54, 6.04], [10.19, 0.67, 6.8], [6.65, 5.62, 4.44], [5.67, 2.25, 5.42], [1.24, 5.73, 0.35], [6.11, 5.32, 8.95], [0.62, 9.27, 8.3], [7.53, 8.11, 1.38], [8.05, 10.26, 0.78], [2.2, 10.17, 9.97], [7.65, 3.01, 8.69], [0.6, 8.94, 4.29], [8.76, 7.5, 3.64], [8.93, 2.24, 0.43], [6.49, 1.36, 9.97], [3.68, 0.51, 1.68], [3.82, 2.52, 3.55], [2.04, 9.07, 2.0], [1.63, 3.49, 6.98], [2.28, 1.11, 7.81], [2.08, 9.51, 6.23], [5.28, 0.65, 3.51], [4.23, 8.56, 2.63], [2.59, 7.76, 4.41], [4.53, 6.62, 4.71], [7.96, 9.66, 7.23], [2.68, 3.35, 9.17], [8.56, 6.01, 5.91], [5.84, 1.0, 7.67], [3.98, 2.69, 7.07], [1.29, 7.42, 6.89], [3.67, 5.71, 9.83], [5.71, 8.82, 7.06], [5.81, 9.85, 1.36], [9.51, 3.14, 7.1], [2.97, 4.27, 1.45], [6.51, 0.04, 5.45]], "P": [[0.19, 5.34, 6.96], [5.12, 4.72, 0.73], [0.77, 0.73, 3.84], [8.81, 5.29, 3.77], [2.73, 2.21, 0.73], [2.53, 3.66, 4.93]]}}, "density": {"method": "The volume that VASP's r²SCAN gave after the learned potential's quench.", "known_error": "Against 31 measured amorphous metals it was 3% high on average, and its root-mean-square error in a change was 9%.", "g_per_cm3": 8.73}}